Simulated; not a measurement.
{"formula": "Ta2V0.667Mg0.333O6", "space_group": "P4_2/mnm", "property": "random alloy", "of": {"alloy": "Ta2V1-xMgxO6", "x": 0.333}, "method": {"name": "r²SCAN+U (U = 1 eV on V) on a special quasirandom cell of 108 atoms, at 0 K and without the entropy of mixing; the gap is HSE06's without spin–orbit coupling, from that cell's highest filled level to its lowest empty one", "program": "The DFT code, and icet 4.0 for the arrangement", "known_error": "In our tests on seven magnetic oxides of Ti or V, HSE06's gap was 0.9 to 2.2 eV wider than the measured one."}, "notes": ["The gap is that of one small arrangement, whose outermost levels may lie on a few atoms, so it can differ in a larger cell.", "In our tests two codes' mixing energies differed by up to 1.3 meV per atom, which here would be 0.05 eV in the interaction parameter.", "r²SCAN+U can choose the wrong magnetic order for an end member, or give one to a crystal that really has none.", "The cell holds only 4 Mg atoms, so it is a rough stand-in for a random alloy.", "The distances are means over each shared site's 6 nearest atoms.", "The formation energy is relative to bcc Ta, hcp Mg, V's fitted energy and O₂'s fitted energy.", "Our list of phases has no other structure of this formula, so none was compared."], "values": {"band_gap_eV": 1.59, "mixing_energy_meV_per_atom": 0.1, "interaction_parameter_eV_per_shared_site": 0.005, "formation_energy_eV_per_atom": -3.099, "net_spin_moment_μB_per_atom": 0.0, "mean_sizes_of_spin_moments_in_atomic_spheres_μB": {"V": 2.14}, "density_g_per_cm3": 8.0, "volume_Å3_per_atom": 11.53, "volume_above_vegards_law_percent": 0.0, "mean_nearest_neighbour_distances_Å": {"V–O": 2.12, "Mg–O": 2.1}}, "structure": {"cell": {"a": 4.76, "c": 9.16}, "sites": [["Ta", "4e", 0, 0, 0.3311], [{"V": 0.667, "Mg": 0.333}, "2a", 0, 0, 0], ["O", "4f", 0.3121, 0.3121, 0], ["O", "8j", 0.296, 0.296, 0.3237]], "relaxed_in": "r²SCAN+U", "starting_structure": "one between the relaxed Ta2VO6 and MgTa2O6, both begun in the structure of Ta2VO6, which is a measured one from the Crystallography Open Database"}, "ground_state": {"method": "r²SCAN+U", "program": "dft", "energy_above_hull_meV_per_atom": 2}, "notes_on_the_results": {"notes": ["The cell's spins were started in the antiferromagnetic order that was found for Ta2VO6. No other start was tried, so a lower state may exist, and a real alloy's spins may be disordered. The mixing energy is taken from each end member's own lowest state, which for MgTa2O6 has no moments.", "The structure is the supercell's average, in Ta2VO6's symmetry, and the atoms lie up to 0.07 Å from its sites. A learned potential took the relaxation's first steps, and DFT finished it.", "The MgTa₂O₆ on the hull lies 6 meV per atom below a measured form, which is in space group P4_2/mnm (COD 2002433)."]}, "run_times": {"this_property": ["r²SCAN+U single point, 7 runs (18 atoms): from 8 s (100 k-points, light settings) to 17 s (192 k-points, spin-polarised) on 4 vCPUs (AMD EPYC), summing to 82 s.", "r²SCAN+U single point, 7 runs (spin-polarised): from 8 s (18 atoms, 256 k-points) to 6.4 min (108 atoms, 45 k-points) on 16 vCPUs (AMD EPYC), summing to 8.0 min.", "r²SCAN+U relaxation, 2 runs (spin-polarised): 11 s (18 atoms, 100 k-points, 6 steps) and 4.8 min (108 atoms, 18 k-points, 5 steps) on 16 vCPUs (AMD EPYC).", "r²SCAN+U single point with band energies, 5 runs (spin-polarised): from 20 s (36 atoms, 32 k-points, bands at 14 k-points) to 16 min (108 atoms, 45 k-points, bands at 87 k-points) on 16 vCPUs (AMD EPYC), summing to 31 min.", "r²SCAN+U+SOC single point with band energies (36 atoms, 32 k-points, bands at 14 k-points): 4.9 min on 16 vCPUs (AMD EPYC).", "The learned potential PET-MAD, first guess at the structure, which DFT may not use (18 atoms): 14 s on 4 vCPUs (Intel Xeon).", "r²SCAN single point, 2 runs (18 atoms): 11 s (75 k-points, spin-polarised) and 11 s (192 k-points) on 4 vCPUs (AMD EPYC).", "r²SCAN relaxation (18 atoms, 75 k-points, 6 steps): 9 s on 4 vCPUs (AMD EPYC).", "r²SCAN single point with band energies (18 atoms, 192 k-points, bands at 59 k-points): 8 s on 16 vCPUs (AMD EPYC).", "r²SCAN single point with band energies, 2 runs (18 atoms, 192 k-points): 11 s (bands at 10 k-points) and 12 s (bands at 7 k-points) on 4 vCPUs (AMD EPYC).", "The learned potential PET-OMat, relaxations of the shaken end members, with the choice of their supercell (108 atoms): 38 s on 4 vCPUs (Intel Xeon).", "icet and the learned potential PET-OMat, search for a special quasirandom structure, and its relaxation to start DFT from (108 atoms): 30 s on 4 vCPUs (Intel Xeon).", "HSE06 single point with band energies (108 atoms, 8 k-points, bands at 3 k-points, spin-polarised): 14 min on 32 vCPUs (AMD EPYC).", "Together these used 21 vCPU-hours.", "Of these, the runs added for a random alloy's supercell (methods run: r²SCAN+U, a learned potential, r²SCAN, HSE06) used 20 vCPU-hours.", "A calculation may also rest on runs that weren't added for it.", "Its runs, timed or not, include those on its pure end members."]}}